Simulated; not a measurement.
{"step": "CH3CH* → CH3C* + H*", "face": "RhAl(110)", "about": "Part of a network of reactions for the thermal atomic layer deposition of RhAl on itself. The slab was cut from the crystal at rev-vdW-DF2's lattice (a = 2.990 Å), and is 6.4 Å thick, with its lowest 50% of atoms held and Al and Rh outermost. In rev-vdW-DF2 it had the lowest surface energy of 8 endings of 5 low-index faces that aren't polar, each in its smallest cell, at chemical potentials midway between those of the film's equilibria with its two neighbouring solids. In rev-vdW-DF2's tests of this slab with Cl, CO and an adatom, a finer k-mesh than the energies' moved an energy of adsorption by up to 0.04 eV (2.3%), a wider cell (where the site was the same) by 0.009 eV (0.5%), and more held layers by 0.06 eV (3.7%), where the percentages are of those energies' mean size.", "method": "Plane-wave PAW DFT in our DFT code. rev-vdW-DF2 made the structures and vibrations, from starts that learned potentials proposed, and r²SCAN+rVV10, optB88-vdW and RPBE are single points on those structures. optB88-vdW is close kin to rev-vdW-DF2, so their agreement shows little, and RPBE has no dispersion, so it binds large fragments too weakly. A star marks what is adsorbed. Each fragment is alone in its cell on a clean face, where a film that grows is crowded and rough. Energies are electronic, with no zero-point energy unless they say so. The slab is Al32Rh32, with its lowest 32 atoms held, in a cell of 1.01 nm² by 22.5 Å, with a dipole correction. Its k-mesh is 2×2 shifted for structures and 3×3 for energies, which are extrapolated from a Gaussian smearing of 0.2 eV. Each energy had a search for lower electronic states. rev-vdW-DF2's also tested for a magnet, and the other methods have spin only where it found one. Wavenumbers are with the slab held still, so by the reduced mass the stretch of a bond to one of its atoms is too low, by up to about half where that atom is much the lighter. Reactants and products are each at their lowest found, and apart, from runs that aren't among those timed here. Atoms count as bonded within 1.22 times the sum of their covalent radii plus 0.1 Å, and hollows of different stacking aren't told apart.", "search": "The learned potential PET-MAD began 18 scans and 40 guesses with the bonds half made, and refined the lowest, which it also tried at 24 other places. Another learned potential climbed from 32 copies of the lowest tops. DFT tried 3 of the lowest paths, and a lower one may exist. Moves between sites and conformers are taken to be faster than the step. One calculator jumped between all these structures, which is the likely cause of any warning on its trajectory's energy.", "known_errors": ["Against 15 barriers of small molecules on Ru, Rh, Ir and NiAl, derived from measurements (three are those of functionals that match molecular beams, one of them RPBE), the mean absolute error was 0.41 eV (46% of the mean size) in rev-vdW-DF2, 0.50 (55%) in r²SCAN+rVV10, 0.35 (39%) in optB88-vdW and 0.16 (18%) in RPBE. On average rev-vdW-DF2 put the 7 from the gas 0.56 eV (77%) too low, the 5 splittings on the surface 0.29 eV (31%) too low and the 3 recombinations 0.28 eV (22%) too high. In rev-vdW-DF2, 29 differences between them of over 0.2 eV (0.87 on average) were 58% off, and 86% had the right sign. So rev-vdW-DF2 missed our pass mark (0.2 eV and 25%, with differences under 50% off and 85% right in sign). RPBE met it. Trends between faces are barely tested. No measured case had a halogen, a precursor or a large ligand, or was on Mo or a silicide.", "A random 162 steps were searched again on PET-MAD alone, about three times as hard and from another seed. In rev-vdW-DF2 its top was over 0.1 eV lower (about 14% of a typical barrier) in 24, and that much higher in 11. Only 10 of the lower ones were converged saddles that lead to the products, and those were at most 0.5 eV lower.", "As a test of the program alone, VASP made r²SCAN+rVV10 single points on the same structures for 1099 steps of smaller fragments without spin. Its barriers differed from our DFT code's by a mean 0.004 eV (0.6% of their mean size), and by at most 0.03."], "outcome": "The top is a saddle that was converged on DFT's forces, with a negative curvature along its mode. DFT relaxations from its two sides gave the structures before and after it. Those could stop at 0.05 eV/Å, so either may be a shelf and no true minimum.", "top_above_the_reactants_eV": {"rev-vdW-DF2": 0.55, "r²SCAN+rVV10": 0.59, "optB88-vdW": 0.56, "RPBE": 0.65, "range": "0.10 eV, 17% of their mean size (0.04 eV without RPBE)"}, "reaction_energy_eV": {"rev-vdW-DF2": -0.17, "r²SCAN+rVV10": -0.22, "optB88-vdW": -0.09, "RPBE": -0.14, "range": "0.13 eV, 84% of their mean size (0.13 eV without RPBE)", "signs": "agree"}, "rates": {"about": "By transition-state theory, at kT/h over the highest in free energy of the top and the two sides, with no tunnelling, diffusion or count of equivalent paths. Where two fragments meet, a constant is per site, and is to be multiplied by both coverages. The adsorbate's atoms vibrate harmonically on a rigid slab, with imaginary modes and those under 50 cm⁻¹ raised to that, which understates the entropy of what is loosely bound.", "°C": [200, 300, 400], "forward": {"rev-vdW-DF2_zero_point_change_to_the_top_eV": -0.13, "rev-vdW-DF2_prefactor_over_the_top_at_300_°C_per_s": "8.6e+12", "log10_rate_constant_per_s": {"rev-vdW-DF2": [8.4, 9.3, 9.9], "r²SCAN+rVV10": [7.9, 8.9, 9.5], "optB88-vdW": [8.3, 9.1, 9.8], "RPBE": [7.4, 8.4, 9.2], "range": [1.0, 0.9, 0.7], "range_without_RPBE": [0.5, 0.4, 0.4]}}, "backward": {"rev-vdW-DF2_zero_point_change_to_the_top_eV": 0.02, "rev-vdW-DF2_prefactor_over_the_top_at_300_°C_per_s": "1.5e+12", "log10_rate_constant_per_s": {"rev-vdW-DF2": [4.3, 5.7, 6.7], "r²SCAN+rVV10": [3.3, 4.8, 5.9], "optB88-vdW": [5.0, 6.3, 7.2], "RPBE": [3.6, 5.1, 6.2], "range": [1.7, 1.5, 1.3], "range_without_RPBE": [1.7, 1.5, 1.3]}}}, "in_rev-vdW-DF2": {"apart": {"CH3CH*": "C to 1 Al and 2 Rh; H to 1 Al", "CH3C*": "C to 2 Rh", "H*": "H to 1 Al and 2 Rh"}, "along_the_path": {"before": {"eV_against_the_top_on_the_structures_mesh": -0.42, "parting_C1–H2_Å": 1.1, "bonded": "C to 1 Al and 2 Rh"}, "top": {"eV_against_the_top_on_the_structures_mesh": 0.0, "parting_C1–H2_Å": 1.6, "bonded": "C to 1 Al and 2 Rh; H to 1 Rh"}, "after": {"eV_against_the_top_on_the_structures_mesh": -0.53, "parting_C1–H2_Å": 3.14, "bonded": "C to 1 Al and 2 Rh; H to 1 Al and 2 Rh"}}, "at_the_top": {"bonds_to_the_slab_Å": {"C1–Al(s)": [1.98], "C1–Rh(s)": [2.11, 2.17], "H2–Rh(s)": [1.62]}, "own_bonds_Å": {"C1–C3": 1.5, "C3–H4": 1.1, "C3–H5": 1.11, "C3–H6": 1.1}, "bader_charge_e": -0.78, "bader_charges_e": {"C1": -0.83, "H2": -0.04, "C3": 0.04, "H4": 0.01, "H5": 0.02, "H6": 0.02}, "work_function_eV": {"clean": 5.05, "with_it": 4.72}, "d_band_centre_of_the_bonded_atoms_when_clean_eV": -1.61, "largest_move_of_a_slab_atom_Å": 0.22, "wavenumbers_cm-1": "689i 131 165 222 285 303 423 466 961 988 1065 1342 1401 1411 1927 2890 2939 2976", "structure_Å": "C1 0.00 0.00 1.29; H2 -0.48 -1.51 1.53; C3 0.34 0.13 2.75; H4 1.24 -0.45 3.03; H5 -0.49 -0.21 3.39; H6 0.53 1.19 2.99; Al(s) -1.31 0.91 0.12; Rh(s) 1.45 0.65 -0.11; Rh(s) -0.17 -1.70 -0.06"}}, "run_times": ["a search for a fragment's poses with the learned potential PET-MAD (70 atoms): 110 s on 16 vCPUs (AMD EPYC).", "a search for a step's saddles with the learned potential PET-MAD (70 atoms): 486 s on 16 vCPUs (AMD EPYC).", "rev-vdW-DF2 search for a saddle and its ends in our DFT code, with the learned potential PET-MAD choosing the steps, 2 runs (70 atoms): 286 to 367 s each on 16 vCPUs (AMD EPYC).", "rev-vdW-DF2 relaxation of a slab in our DFT code (64 atoms): 21 s on 16 vCPUs (AMD EPYC).", "rev-vdW-DF2 single point on a slab in our DFT code, with a search for lower electronic states, 3 runs (64 to 70 atoms): 12 to 209 s each on 16 vCPUs (AMD EPYC).", "r²SCAN+rVV10 single point on a slab in our DFT code, with a search for lower electronic states, 2 runs (64 to 70 atoms): 55 to 118 s each on 16 vCPUs (AMD EPYC, Intel Xeon).", "optB88-vdW single point on a slab in our DFT code, with a search for lower electronic states, 2 runs (64 to 70 atoms): 19 to 56 s each on 16 vCPUs (AMD EPYC, Intel Xeon).", "RPBE single point on a slab in our DFT code, with a search for lower electronic states, 2 runs (64 to 70 atoms): 16 to 23 s each on 16 vCPUs (AMD EPYC).", "searches for saddles and their ends with a learned potential, and not DFT (70 atoms): 21 s on one shared H100.", "rev-vdW-DF2 force constants of an adsorbate by finite differences in our DFT code (70 atoms): 306 s on 16 vCPUs (AMD EPYC)."]}